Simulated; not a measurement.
{"formula": "Sc8RhPd2", "space_group": "C2/m", "property": "surface energy and work function", "of": {"face": "(0 0 1)", "terminations": ["half a plane of ScPd, with Sc at 0.85 Å beneath it as cut", "half a plane of ScPd, with Sc at 0.55 Å beneath it as cut"]}, "method": {"name": "r²SCAN on a slab", "program": "dft", "known_error": "In our r²SCAN tests, work functions were 0.2 eV too low on average and up to 0.7 (37 faces of 16 crystals), and five elements' mean surface energies within 21% of measurement; compounds' are untested."}, "notes": ["The surface stress is rough: in our test on one face of a metal, it went from 0.8 to 1.9 N/m with the mesh and the thickness.", "The cut leaves half of one plane on each side, and a face that ends in a whole plane can have very different values.", "The cut breaks 31.6 Sc–Sc (3.12 to 3.65 Å), 10.5 Sc–Pd (2.62 to 3.00 Å) and 2.6 Sc–Rh (2.72 Å) bonds per nm², for the two new faces together.", "The slab's two sides differ, so its energy and stress are their means, and any pair of numbers is in the order of the terminations.", "The slab is bare and stoichiometric. A learned potential (PET-OMat) chose its cut and starting positions, from which r²SCAN relaxed it, with its middle held. A reconstruction may have been missed, and no other thickness was tried."], "values": {"mean_surface_energy_J_per_m2": 1.48, "work_function_eV": [3.16, 3.06], "mean_tensile_surface_stress_averaged_over_directions_N_per_m": 1.7, "outer_atoms_move_out_from_slab_middle_A": [{"Sc": -0.05, "Pd": -0.38}, {"Sc": 0.0, "Pd": -0.4}]}, "structure": {"cell": {"a": 15.891, "b": 4.777, "c": 6.373, "beta": 109.33}, "sites": [["Sc", "4i", 0.0964, 0, 0.4419], ["Sc", "4i", 0.1657, 0, 0.9642], ["Sc", "4i", 0.3042, 0, 0.7035], ["Sc", "4i", 0.4707, 0, 0.2096], ["Rh", "2a", 0, 0, 0], ["Pd", "4i", 0.3182, 0, 0.3049]], "relaxed_in": "r²SCAN", "starting_structure": "a calculated one from the Alexandria database", "slab": {"atoms": 44, "thickness_A": 12.0, "surface_cell": {"a": 4.78, "b": 15.89, "gamma": 90.0}}}, "ground_state": {"method": "r²SCAN", "program": "dft", "energy_above_hull_meV_per_atom": 19, "magnetic_order": "none"}, "notes_on_the_results": {"notes": ["Another cut of this face gives 1.43 J/m², as the mean of its two sides.", "Another cut of this face gives 1.5 J/m²."]}, "run_times": {"this_property": ["The learned potential PET-OMat, first guess at the structure, which DFT may not use (11 atoms): 14 s on 4 vCPUs (AMD EPYC).", "The learned potential PET-OMat, screening and relaxations of candidate slabs, 4 runs (at most 112 atoms): from 35 s (1 face) to 5.2 min (15 faces) on 16 vCPUs, summing to 7.8 min.", "r²SCAN relaxation in a fixed cell, 5 runs (cell with vacuum): from 44 s (22 atoms, 48 k-points, 5 steps) to 4.3 min (44 atoms, 24 k-points, 9 steps) on 16 vCPUs (Intel Xeon), summing to 10 min.", "r²SCAN single point, 9 runs: from 44 s (11 atoms, 924 k-points) to 2.1 min (44 atoms, 48 k-points, cell with vacuum) on 16 vCPUs (Intel Xeon), summing to 12 min.", "Together these used 8.0 vCPU-hours.", "These runs were for 5 cuts of its faces together."]}}